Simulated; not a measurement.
{"formula": "BeS", "space_group": "F-43m", "property": "the formation energy and the cohesive energy", "method": {"name": "the RPA on formation and cohesion, starting from the crystal as relaxed in r²SCAN", "program": "VASP 6.6.1", "as_run": ["VASP calculated the energy by the RPA, with exact exchange, on r²SCAN's orbitals, for the structure that r²SCAN relaxed, and moved no atom."], "by_quantity": ["formation energy, cohesive energy: RPA"], "in_general": "Exact exchange plus correlation in the random-phase approximation (RPA), on r²SCAN's orbitals, for the relaxed crystal, its elements and most free atoms, without vibrations. It takes metals and magnets. In our tests it missed 41 measured formation enthalpies by 0.05 eV per atom on average, and r²SCAN by 0.07. Twelve light insulators' cohesive energies were 0.1 to 0.4 eV per atom below the measurements in Goldzak et al. (2022). VASP gives the exchange and correlation energies. In a second check, our DFT code repeats them for the crystal and most elements, but no free atom. Our own scripts combine and extrapolate runs with several cutoffs, k-meshes, boxes and frozen cores.", "caveats": ["The error is judged from the changes with the k-mesh and from tests against a second program. The cohesive energy's error also has an allowance for the free atoms, which is largest, and partly a guess, for an open d shell. Both errors leave out the RPA's own error.", "The RPA's orbitals, r²SCAN's and not PBEsol's, were chosen here partly because they matched measured energies and volumes slightly better, in tests that may have included this crystal."]}, "notes": ["VASP calculated the energy by the RPA, with exact exchange, on r²SCAN's orbitals, for the structure that r²SCAN relaxed, and moved no atom.", "The error is judged from the changes with the k-mesh and from tests against a second program. The cohesive energy's error also has an allowance for the free atoms, which is largest, and partly a guess, for an open d shell. Both errors leave out the RPA's own error. Between two forms of one formula the elements cancel, which usually leaves an error of 0.01 to 0.025 eV per atom. The calculations went as far as 125 k-points for BeS."], "values": {"formation_energy_by_the_RPA_in_eV_per_atom": -1.33, "cohesive_energy_by_the_RPA_in_eV_per_atom": 4.29}, "structure": {"cell": {"a": 4.869}, "sites": [["Be", "4a", 0, 0, 0], ["S", "4c", 0.25, 0.25, 0.25]], "relaxed_in": "r²SCAN", "starting_structure": "a measured one from the Crystallography Open Database"}, "notes_on_the_results": {"notes": ["Formation energy by the RPA: −1.33 ± 0.03 eV per atom, from hcp Be (space group P6_3/mmc) and orthorhombic S₈ (space group Fddd), whose energies were found beforehand. That form of S is over our size limit for this set-up of the RPA, so its energy is taken as that of rhombohedral S₆ (space group R-3), less the 40 meV per atom by which r²SCAN+rVV10 puts that above it. Solid Be and S are as r²SCAN+rVV10 relaxed them.", "r²SCAN itself gives a formation energy of −1.222 eV per atom.", "Cohesive energy by the RPA: 4.29 ± 0.05 eV per atom, from free atoms, without zero-point motion. For comparison, it gives 3.19 for hcp Be and 2.73 for orthorhombic S₈, in eV per atom.", "r²SCAN itself gives a cohesive energy of 4.60 eV per atom."], "on_the_method": {"uncertainty_of_the_calculation": {"formation energy": "0.03 eV per atom", "cohesive energy": "0.05 eV per atom"}}}, "run_times": {"this_calculation": ["Choice of k-meshes: 1 s on 4 vCPUs (AMD EPYC).", "VASP, r²SCAN ground state, 4 runs (2 atoms): from 7 s (4×4×4 k-mesh) to 9 s (12×12×12 k-mesh) on 16 vCPUs, summing to 32 s.", "VASP, RPA@r²SCAN total energy with its ground state (2 atoms, 4×4×4 k-mesh, 640 eV cutoff, all bands, 427 eV response cutoff): 2.2 min on 16 vCPUs (Intel Xeon).", "VASP, RPA@r²SCAN total energy at reduced cutoffs with its ground state, 2 runs (2 atoms, 480 eV cutoff, bands to 220 eV, 150 eV response cutoff): 19 s (4×4×4 k-mesh) and 26 s (5×5×5 k-mesh) on 16 vCPUs.", "Together these used 56 vCPU-minutes."]}}